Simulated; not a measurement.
{"formula": "ZnGa2Te4", "space_group": "I-42m", "property": "electric field gradients and quadrupole couplings", "method": {"name": "r²SCAN+rVV10", "program": "dft", "known_error": "In our tests on 74 crystals, 83 quadrupole couplings of various elements lay typically 10% from the measured ones, and within 25% four times in five, though small ones can be far off."}, "notes": ["The gradients are for atoms at rest. Vzz is the tensor's principal value of largest size. A coupling is the size of eQVzz/h, for the isotope's tabulated quadrupole moment Q (Stone, IAEA, INDC(NDS)-0833, 2021).", "Spin–orbit coupling is left out, which can move the gradients at and beside Te. In our tests it moved some heavy elements' by next to nothing, and Bi's in Bi₂Se₃ by over half.", "The remaining notes are on the crystal's structure and ground state.", "Without spin–orbit coupling, a narrow gap in r²SCAN+rVV10 of a compound of Sb, Te, Hg or Tl can be too wide as well as too narrow.", "With spin–orbit coupling a gap in r²SCAN+rVV10 is usually too narrow, so it needn't be nearer the real one than the gap without."], "caution": "The crystal's structure or ground state is in some doubt; see the notes after the results.", "structure": {"cell": {"a": 5.905, "c": 12.02}, "sites": [["Zn", "2a", 0, 0, 0], ["Ga", "4d", 0, 0.5, 0.25], ["Te", "8i", 0.232, 0.232, 0.3836]], "relaxed_in": "r²SCAN+rVV10", "starting_structure": "a calculated one from the Alexandria database"}, "values": {"sites": {"Zn": {"Vzz_1e21_V_per_m2": -0.22, "asymmetry": 0.0, "isotope": "67Zn", "quadrupole_coupling_size_MHz": 0.64, "highest_NQR_line_MHz": 0.192}, "Ga": {"Vzz_1e21_V_per_m2": -0.182, "asymmetry": 0.0, "Vzz_axis": "along c", "isotope": "69Ga", "quadrupole_coupling_size_MHz": 0.754, "highest_NQR_line_MHz": 0.377}, "Te": {"Vzz_1e21_V_per_m2": -32.0, "asymmetry": 0.48}}}, "ground_state": {"method": "r²SCAN+rVV10", "program": "dft", "energy_above_hull_meV_per_atom": 7, "magnetic_order": "none"}, "notes_on_the_results": {"notes": ["By Löwdin's projections, Ga's p orbital along the axis of Vzz holds 0.64 electrons, and the two across it 0.63 each on average. These counts move charge from anions to cations, so they compare only between sites with like neighbours, and to about 0.03 electron. In our tests an imbalance of under 0.2 electron followed the gradient poorly.", "The remaining notes are on the crystal's structure and ground state.", "The crystal lies 7 meV per atom above another structure of this formula, one from the Materials Project in space group I-4."]}, "run_times": {"this_property": ["r²SCAN+rVV10 single point with electric field gradients (7 atoms, 200 k-points): 21 s on 4 vCPUs (AMD EPYC).", "r²SCAN+rVV10 single point (7 atoms, 200 k-points): 23 s on 4 vCPUs (AMD EPYC).", "Together these used 2.9 vCPU-minutes."]}}